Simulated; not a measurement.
{"formula": "Zn2Co3O8", "space_group": "P6_3mc", "property": "effective masses", "method": {"name": "r²SCAN+U without spin–orbit coupling or phonons, as the bare bands' conductivity masses, averaged over each edge's carriers at 300 K", "program": "The DFT code and BoltzTraP2 26.3.1"}, "notes": ["A carrier's mass is the harmonic mean over directions.", "The distance to the next band is the least at one k-point, among the states within 0.1 eV of the edge.", "The masses are averaged over magnetic domains.", "The moments are held in their order, which a real crystal may have lost at 300 K. Another order, even of nearly the same energy, can halve or double a heavy mass.", "Values are capped at 50 mₑ. A heavier mass is only rough, and the interpolation's noise can make it far too light.", "These masses can depend strongly on the U, and with the same U two codes differed by a quarter in one of our tests. Real carriers in such a crystal may hop as small polarons, which are left out.", "The remaining notes are on the crystal's structure and ground state.", "In our tests on oxides, the gap in r²SCAN with a U missed measured ones by 0.5 eV on average, and was about as often too wide as too narrow.", "r²SCAN+U can choose the wrong magnetic order, or give one to a crystal that really has none."], "caution": "Some of these results are doubtful; see the notes after them.", "values": {"electron_mass_mₑ": 11, "electron_masses_by_direction_mₑ": {"in the ab plane": 7.5, "along c": "over 50"}, "electron_density_of_states_mass_mₑ": 19, "effective_density_of_conduction_states_at_300_K_per_cm3": 2.1e+21, "distance_to_the_next_conduction_band_of_its_spin_eV": 0.0, "hole_mass_mₑ": 9.6, "hole_masses_by_direction_mₑ": {"in the ab plane": 8.1, "along c": 15}, "hole_density_of_states_mass_mₑ": 9.8, "effective_density_of_valence_states_at_300_K_per_cm3": 7.7e+20, "distance_to_the_next_valence_band_of_its_spin_eV": 0.0}, "structure": {"cell": {"a": 5.645, "c": 9.215}, "sites": [["Zn", "2b", "1/3", "2/3", 0], ["Zn", "2b", "1/3", "2/3", 0.3956], ["Co", "6c", 0.1639, 0.8361, 0.6812], ["O", "2a", 0, 0, 0.0746], ["O", "2b", "1/3", "2/3", 0.7886], ["O", "6c", 0.1569, 0.8431, 0.2804], ["O", "6c", 0.4815, 0.5185, 0.5658]], "relaxed_in": "r²SCAN+U (U = 2.3 eV on Co)", "starting_structure": "a calculated one from the Materials Project"}, "ground_state": {"method": "r²SCAN+U", "program": "dft", "energy_above_hull_meV_per_atom": 112, "magnetic_order": "antiferromagnetic"}, "notes_on_the_results": {"notes": ["Electrons: 7.45 mₑ in the ab plane and 220 along c, with a harmonic mean of 11.0. Their density-of-states mass, with all bands and valleys, is 18.9 mₑ. At the edge's own wavevector, the next band of its spin lies 0.02 eV higher. Among the states within 0.1 eV of the edge, that vertical distance falls to zero.", "The gap of these bands, 1.34 eV, is well under HSE06's, 2.32, but HSE06 can overstate the gaps of such compounds, so either may be the nearer.", "The magnetic cell is twice as large as the crystal's primitive cell. That folds the bands, so the next band can be the same one, brought from another wavevector.", "The remaining notes are on the crystal's structure and ground state.", "Learned potentials relaxed some other structures of this formula and put them higher, and DFT didn't calculate them, so one may still be lower."], "on_the_method": {"known_error": "We have no test on magnets or on bands as narrow as its electrons' and holes', whose masses depend strongly on the functional and the U, and whose real carriers often hop as small polarons."}}, "run_times": {"this_property": ["r²SCAN+U single point with band energies, 8 runs (52 atoms, 96 k-points, spin-polarised): from 54 s (bands at 1 k-point) to 5.8 min (bands at 160 k-points) on 16 vCPUs (AMD EPYC), summing to 34 min.", "BoltzTraP2, band interpolation and Boltzmann transport (52 atoms, 34 bands, 344 irreducible k-points): 7 s on 4 vCPUs (AMD EPYC).", "Together these used 9.2 vCPU-hours."]}}